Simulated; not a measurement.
{"formula": "TiAs2O7", "space_group": "P2_1/c", "property": "spin–orbit splittings at the band edges", "method": {"name": "r²SCAN with spin–orbit coupling", "program": "dft", "known_error": "In our tests on 11 semiconductors with no atom heavier than tellurium, r²SCAN's split-off energies were typically 5% under the measured ones (in Carrier and Wei, arXiv:cond-mat/0403409), while its gaps are usually too narrow, and its spin splittings have had only one test against measurement (Sakano et al., arXiv:1205.3005)."}, "notes": ["The bands, and so the gap, were made self-consistent with spin–orbit coupling, with no atom moved.", "The crystal has an inversion, which with time reversal keeps every level twofold, so no band's spins are split.", "Coordinates of k are in the reciprocal axes of the conventional cell.", "The remaining notes are on the crystal's structure and ground state.", "In a wide-gap oxide of Ti, V, Nb, Ta, Mo or W, the gap in r²SCAN is typically 0 to 15% below the measured edge of absorption, by our tests."], "structure": {"cell": {"a": 5.129, "b": 12.952, "c": 9.63, "beta": 120.93}, "sites": [["Ti", "4e", 0.1394, 0.1535, 0.3454], ["As", "4e", 0.2678, 0.6893, 0.5608], ["As", "4e", 0.3779, 0.0157, 0.6901], ["O", "4e", 0.031, 0.1802, 0.1261], ["O", "4e", 0.1399, 0.5344, 0.2414], ["O", "4e", 0.1832, 0.7417, 0.1787], ["O", "4e", 0.2232, 0.1151, 0.5627], ["O", "4e", 0.3153, 0.5622, 0.6305], ["O", "4e", 0.4087, 0.2252, 0.9265], ["O", "4e", 0.4819, 0.0727, 0.3796]], "relaxed_in": "r²SCAN", "starting_structure": "a measured one from the Crystallography Open Database"}, "values": {"r²SCAN_gap_without_the_coupling_eV": 3.44, "r²SCAN_gap_with_the_coupling_eV": 3.44, "valence_top_at": "near k = (0.42, 0, −0.33)", "conduction_bottom_at": "near k = (0.5, 0.42, 0)", "valence_spin_splitting_meV": 0, "valence_spin_splitting_coefficient_α_eV_Å": 0, "conduction_spin_splitting_meV": 0, "conduction_spin_splitting_coefficient_α_eV_Å": 0}, "ground_state": {"method": "r²SCAN", "program": "dft", "energy_above_hull_meV_per_atom": 0, "magnetic_order": "none"}, "notes_on_the_results": {"notes": ["Without the coupling, neither edge is a threefold level that lies clear of the other bands, so no split-off energy is given."]}, "run_times": {"this_property": ["r²SCAN+SOC single point with band energies (40 atoms, 24 k-points, with a search for the band edges over many further k-points): 47 s on 16 vCPUs (AMD EPYC)."]}}